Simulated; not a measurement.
{"formula": "BaPtP", "space_group": "P-6m2", "property": "optical response and colour of a metal", "method": {"name": "r²SCAN", "program": "dft", "known_error": "In our tests on 21 metals, its reflectance near 633 nm missed the measured one by 4 percentage points in the median, but by 19 to 28 in copper, TiN and AuAl₂, and in an earlier test by 38 in VN."}, "notes": ["The spectrum is that of independent particles, without local fields or spin–orbit coupling. The free electrons' damping isn't calculated, but taken as 0.1 eV. The transitions between bands are smeared by 0.1 eV, and their lifetimes, which would smooth peaks and dips, are left out.", "The lowest plasmon is taken as the first energy at which ε₁ rises through zero with an ε₂ under 2, or under 5 if that zero is sharp. The strongest peak of energy loss can lie far higher. Over 8 eV ε₁ often grazes zero, so the plasmon can be many eV wide, and another zero could have counted. Its energy hasn't been tested against measurement."], "values": {"unscreened_plasma_energy_of_free_electrons_eV": 4.62, "least_unscreened_plasma_energy_over_polarisations_eV": 1.11, "polarisation_of_plasmon_and_onset": "across c", "lowest_plasmon_eV": 12.18, "interband_onset_eV": 0.81, "reflectance_percent": {"450 nm": 35, "550 nm": 58, "633 nm": 57, "650 nm": 57}, "permittivity_at_633_nm": {"ε1": -6.8, "ε2": 9.1}, "interband_ε2": {"0.5 eV": 0.02, "0.75 eV": 0.48, "1 eV": 1.8, "1.25 eV": 22, "1.5 eV": 25, "2 eV": 8.1, "3 eV": 3.5, "5 eV": 5.6}, "plasmonic_quality_−ε1/ε2_at_633_nm": 0.74, "colour_CIELAB": {"L*": 80, "a*": -7, "b*": 20, "C*": 22}, "sunlight_absorbed_by_an_opaque_piece_percent": 48, "daylight_through_a_10_nm_film_percent": 46, "width_of_hyperbolic_range_eV": 0.76, "absorption_of_a_small_sphere_in_water_um2_per_um3": {"400 to 700 nm": 32, "700 to 1350 nm": 5.4}, "mean_interband_ε2_from_800_to_2500_nm": 11}, "structure": {"cell": {"a": 4.159, "c": 4.855}, "sites": [["Ba", "1a", 0, 0, 0], ["Pt", "1d", "1/3", "2/3", 0.5], ["P", "1f", "2/3", "1/3", 0.5]], "relaxed_in": "r²SCAN", "starting_structure": "a calculated one from the Alexandria database"}, "ground_state": {"method": "r²SCAN", "program": "dft", "energy_above_hull_meV_per_atom": 73, "magnetic_order": "none"}, "notes_on_the_results": {"notes": ["A reflectance is a flat surface's at normal incidence, and the colour is that of its mirror reflection in daylight. They and ε are means over polarisations. The film is free-standing, and the sunlight is AM1.5G. The sphere is far smaller than the wavelength, and a value for a range is a mean over photon energy.", "The crystal is so anisotropic that the film is calculated from the whole tensor of ε, and not from its mean. The film's value is the daylight that passes through flat grains which are much wider than the wavelength, averaged over all their orientations, for unpolarised light that falls face on. A single crystal 10 nm thick would pass 38 to 54%, depending on its orientation. A film whose grains are far smaller than its thickness would pass 47%, by Bruggeman's effective medium. We haven't tested either model of the grains against a measured film, and grains of a size between them can give a value outside both.", "The free electrons' plasma energy is 4.62 eV (5.6 across c and 1.1 along c). The plasmon is given for light polarised across c, where the crystal conducts best. That polarisation's ε₁ first rises through zero at 1.02 eV, but with an ε₂ of 5.7 that is too damped to count as a plasmon. The lowest zero that is sharp, or has little loss, is the plasmon at 12.18 eV.", "Up to 8 eV, the mean ε₂ of the transitions between bands has local peaks of 34 at 1.4 eV and 7.9 at 4.1 eV. For light polarised across c, the ε₂ of the transitions between bands first reaches 1 at 0.81 eV. A clear window, in which it stays under 1 just above the plasmon, is looked for only where the plasmon lies under 5 eV.", "At 633 nm, by axis, ε is −13 + 11i across c and 6.6 + 4.6i along c. Depending on the polarisation, it reflects 73% across c and 25% along c, a contrast of 48 points.", "Between 0.5 and 5 eV, a small sphere of it in water absorbs with its most prominent peak at 2.59 eV, where its cross-section for each volume is 62 μm² per μm³ and ε is −3.3 + 3.1i for the polarisation that absorbs most. The sphere's plasmon needs ε₁ near −3.5 and a small ε₂.", "From 1.84 eV to 2.60 eV the crystal is hyperbolic: ε₁ is negative for one polarisation and positive for another, and in both larger in size than ε₂. The loss matters least at 2.39 eV, where ε is −6.3 + 3.8i across c and 6.9 + 4.2i along c. Its lower end is set by the negative ε₁, and just beyond it ε is −15 + 15i across c. Its upper end is set by the negative ε₁, and just beyond it ε is −3.1 + 3.1i across c. The next widest such range is from 0.37 to 0.97 eV.", "The remaining notes are on the crystal's structure and ground state.", "The crystal lies 73 meV per atom above another structure of this formula, one from the Materials Project in space group P2_13."]}, "run_times": {"this_property": ["r²SCAN single point with independent-particle optics (3 atoms, 1,089 k-points, 48 bands, k·p interpolation between the k-points): 62 s on 4 vCPUs (Intel Xeon)."]}}